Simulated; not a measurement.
{"material": "amorphous SiO₂/largely crystalline HfO₂ with an oxide layer of 50% B and 50% Sc", "family": "dipole layers between amorphous silica and largely crystalline hafnia", "design": {"dopant": "B", "codopant": "Sc", "share": 50}, "added_cations_1e14_per_cm2": {"B": 3.63, "Sc": 3.63}, "method": "Learned potentials made this structure. NEP89 quenched the two films, and PET-MAD relaxed them, and then, with every mass set to 25 u, melted the middle of the stack at 5000 K, held it at 3200 K for 4.5 ps, cooled it to 1400 K in 9 ps and then to 100 K, and relaxed it. r²SCAN at 500 eV (PAW, Γ point, dipole correction) then relaxed it for up to 12 steps, towards 0.12 eV/Å. Atoms tagged 0 stayed where the potentials put them, and those tagged 2 moved as one body. The undoped stacks' and crystalline oxides' values were calculated beforehand in the DFT code, with the same PAW files. A threshold shift is the vacuum step of a blank, which is the same stack with a layer of HfO₂, less this stack's.", "check_against_measurements": "This method missed its check: for six elements, differences between mean shifts were 0.32 V off, where 0.25 was allowed and predicting no change gives 0.44. That supports a large change's direction, and not its size. The other quantities are unchecked. No measured shift was compared for B. Measured with Sc alone, in other stacks: −0.05 V for a whole film of its oxide, with fixed charge taken out (Adachi et al., ECS Transactions 11(4), 157, 2007).", "limits": "There is no silicon channel, gate metal or fixed charge, and the layer was put at the interface by hand. The potentials have no explicit long-range electrostatics. PET-MAD's energies favour large dipoles more than r²SCAN's do, so it probably exaggerates differences between layers. The slab's free faces can set its gap. The melt's height is fixed by an assumed volume for each oxide, which the added thickness mostly repeats.", "note": "This is one small glass. Its step scatters from glass to glass by 0.6 to 1.2 V, depending on the layer, so only the mean of many is a prediction. A state's shares are as the DFT code divides it among the atoms, and another division would give other shares.", "zero_of_the_shifts": "The blank only adds HfO₂ to HfO₂, which should shift nothing, yet its vacuum step lies 0.26 ± 0.05 V from that of the stack with no layer, for an unknown cause. So the zero of these shifts is unsure by about that much, and those from the blank were mostly more negative than the measured ones. This layer's mean shift is negative from the blank and positive from the stack with no layer, so the calculation doesn't show which way it moves a threshold.", "threshold_shift_of_all_cells_V": {"mean": -0.208, "standard_error": 0.075, "cells": 126, "mean_from_the_stack_with_no_layer": 0.061}, "r2SCAN": {"vacuum_step_hafnia_less_silica_eV": -3.14, "slab_gap_eV": 3.268, "highest_filled_state_shares": {"O": 0.94, "Si": 0.03, "Hf": 0.0, "B": 0.0, "Sc": 0.02}, "lowest_empty_state_shares": {"O": 0.43, "Si": 0.0, "Hf": 0.57, "B": 0.0, "Sc": 0.0}, "threshold_shift_V": 1.196, "largest_force_left_eV_per_angstrom": 0.085, "dopants": {"B": {"effective_coordination_number": 2.96, "oxygen_bond_angstrom": 1.372, "share_of_its_oxygens_on_Si": 0.58, "share_of_its_oxygens_on_Hf": 0.42}, "Sc": {"effective_coordination_number": 4.31, "oxygen_bond_angstrom": 2.024, "share_of_its_oxygens_on_Si": 0.41, "share_of_its_oxygens_on_Hf": 0.65}}, "Si_O_Si_bridges": 37, "oxygens_on_one_Si": 22, "O_O_bonds": 0}, "structure_from_the_learned_potentials": {"cell_angstrom": [10.5, 10.5, 29.0], "elements": "O O O O O Si Si O Si Si Si Si O O O O O O Si O O O Si O Si Si O Si Si O O O O O O Si O O O O Si O O O O Si Si Si O O O Si Si Si O O O O O O O Si O O O Si O O Si Si O O Hf Hf O Hf Hf O Hf O O O O O Hf O O O O Hf O O Hf Hf Hf Hf Hf O Hf O O Hf Hf O O O O O O O O Hf O O Hf O Hf O O O O O Hf O O Hf O O O O O Hf O O O O Hf O Hf O O O Hf O O B O Sc O O B Sc Sc O O O B O O O O Sc O B", "tags": "11100010101011010011110001001100010111001110101101010011110111000111000021212112221112111112212111112221211122222222222121111112212221112112122211111111111111111111", "positions_angstrom": [[7.77, 0.838, 10.173], [1.352, 7.897, 9.945], [9.702, 6.822, 10.826], [3.056, 2.138, 5.497], [9.836, 2.84, 7.79], [6.588, 8.017, 8.747], [1.225, 6.096, 15.208], [6.633, 6.939, 7.543], [2.882, 8.219, 9.574], [5.746, 5.693, 7.055], [4.772, 3.929, 11.348], [9.728, 3.36, 6.236], [9.501, 9.407, 10.552], [2.194, 9.376, 19.964], [7.892, 8.933, 8.592], [1.696, 0.513, 12.02], [4.562, 0.267, 6.665], [6.863, 2.815, 7.73], [5.114, 6.973, 11.176], [0.688, 2.961, 12.262], [6.778, 1.263, 12.542], [6.385, 7.385, 10.228], [1.737, 2.535, 6.331], [1.404, 1.349, 7.407], [3.181, 6.99, 6.91], [0.656, 6.408, 10.155], [0.522, 5.616, 8.739], [4.098, 9.515, 7.531], [9.619, 8.228, 11.64], [2.6, 8.802, 13.328], [2.936, 9.624, 8.683], [5.341, 8.984, 8.42], [10.031, 4.957, 6.361], [9.496, 1.08, 12.077], [1.696, 6.51, 6.509], [0.501, 1.547, 11.572], [3.914, 8.04, 10.84], [5.566, 5.184, 14.926], [3.284, 7.019, 8.545], [5.412, 4.876, 8.416], [2.426, 10.448, 13.368], [0.506, 1.639, 9.928], [4.628, 5.477, 10.86], [1.871, 3.975, 7.099], [3.461, 3.468, 12.091], [6.883, 3.196, 6.135], [5.285, 3.64, 15.583], [2.988, 6.024, 17.71], [3.531, 8.483, 6.408], [3.787, 3.137, 15.444], [0.426, 2.668, 5.375], [6.493, 6.153, 13.853], [5.512, 3.273, 8.53], [0.095, 1.511, 8.363], [1.589, 6.701, 13.746], [6.405, 2.556, 15.082], [1.519, 5.573, 11.178], [1.209, 4.502, 14.883], [6.562, 4.777, 6.006], [3.953, 0.458, 13.623], [0.528, 3.976, 17.798], [8.615, 10.14, 9.422], [9.449, 0.382, 8.265], [4.343, 6.039, 6.33], [8.344, 2.953, 5.528], [8.031, 1.618, 11.609], [5.319, 2.992, 10.108], [5.604, 6.943, 12.752], [0.892, 5.282, 7.201], [4.426, 1.811, 6.288], [4.299, 2.592, 7.711], [5.72, 2.302, 5.44], [7.371, 1.79, 23.195], [0.41, 2.917, 19.517], [2.118, 0.646, 23.614], [0.488, 8.256, 19.315], [3.87, 1.797, 23.194], [7.031, 7.924, 17.659], [7.247, 7.46, 19.61], [2.115, 5.9, 23.622], [0.367, 3.05, 21.616], [9.118, 8.34, 23.564], [5.504, 6.898, 20.115], [3.869, 9.46, 17.956], [5.561, 0.166, 18.168], [5.622, 0.646, 23.618], [6.765, 1.641, 18.779], [5.755, 4.051, 17.104], [6.17, 0.379, 16.315], [7.797, 1.725, 16.643], [8.655, 10.491, 17.66], [0.365, 5.575, 21.808], [3.866, 7.05, 23.192], [2.32, 0.28, 18.322], [9.118, 9.708, 22.085], [5.821, 0.717, 14.131], [8.704, 7.66, 16.327], [5.437, 4.014, 19.984], [7.282, 3.477, 19.409], [9.236, 9.507, 19.813], [9.116, 5.898, 23.625], [0.367, 1.793, 23.195], [5.619, 9.711, 22.089], [5.724, 9.422, 19.834], [5.618, 5.902, 23.621], [2.058, 1.708, 19.712], [8.236, 5.701, 16.424], [2.032, 4.217, 20.084], [7.37, 0.325, 21.797], [5.617, 3.088, 23.569], [9.119, 3.085, 23.577], [2.117, 9.714, 22.086], [2.114, 8.341, 23.558], [0.367, 8.301, 21.605], [7.368, 7.047, 23.194], [0.367, 0.328, 21.799], [9.117, 4.457, 22.102], [7.377, 3.048, 21.616], [5.614, 8.342, 23.564], [6.971, 9.653, 14.06], [3.868, 8.302, 21.606], [9.509, 7.133, 18.518], [3.651, 3.183, 19.486], [2.21, 6.93, 18.882], [4.087, 1.528, 18.302], [6.276, 6.0, 16.9], [10.469, 6.788, 15.928], [7.372, 8.297, 21.608], [3.867, 5.574, 21.809], [9.262, 1.533, 15.463], [3.871, 0.328, 21.802], [5.618, 4.462, 22.1], [2.12, 3.087, 23.569], [2.454, 6.34, 16.24], [9.213, 4.18, 19.966], [8.346, 3.325, 17.664], [0.366, 7.049, 23.191], [7.305, 5.557, 18.79], [4.026, 8.08, 19.496], [9.116, 0.641, 23.615], [0.747, 9.455, 17.772], [7.37, 5.574, 21.808], [2.115, 4.46, 22.098], [3.87, 3.05, 21.612], [8.399, 8.362, 12.712], [1.546, 7.98, 13.176], [1.446, 0.233, 14.612], [1.83, 4.389, 12.656], [6.95, 7.168, 15.072], [9.1, 9.082, 14.942], [7.306, 4.122, 12.423], [9.377, 5.086, 17.921], [1.976, 3.288, 16.329], [8.119, 3.286, 11.713], [4.467, 6.71, 17.789], [0.436, 8.412, 12.555], [9.18, 0.132, 18.921], [7.689, 5.239, 13.178], [1.408, 1.457, 16.99], [9.707, 1.309, 19.344], [3.147, 4.407, 17.845], [0.047, 0.169, 15.894], [5.952, 3.926, 12.468], [8.157, 9.069, 13.87]]}, "structure_after_r2SCAN": {"cell_angstrom": [10.5, 10.5, 29.0], "elements": "O O O O O Si Si O Si Si Si Si O O O O O O Si O O O Si O Si Si O Si Si O O O O O O Si O O O O Si O O O O Si Si Si O O O Si Si Si O O O O O O O Si O O O Si O O Si Si O O Hf Hf O Hf Hf O Hf O O O O O Hf O O O O Hf O O Hf Hf Hf Hf Hf O Hf O O Hf Hf O O O O O O O O Hf O O Hf O Hf O O O O O Hf O O Hf O O O O O Hf O O O O Hf O Hf O O O Hf O O B O Sc O O B Sc Sc O O O B O O O O Sc O B", "tags": "11100010101011010011110001001100010111001110101101010011110111000111000021212112221112111112212111112221211122222222222121111112212221112112122211111111111111111111", "positions_angstrom": [[7.752, 0.819, 10.146], [1.361, 7.884, 9.979], [9.693, 6.782, 10.766], [3.056, 2.138, 5.497], [9.836, 2.84, 7.79], [6.588, 8.017, 8.747], [1.16, 6.036, 15.102], [6.633, 6.939, 7.543], [2.878, 8.22, 9.565], [5.746, 5.693, 7.055], [4.759, 3.922, 11.312], [9.728, 3.36, 6.236], [9.516, 9.396, 10.535], [2.196, 9.247, 19.779], [7.892, 8.933, 8.592], [1.631, 0.412, 11.948], [4.562, 0.267, 6.665], [6.863, 2.815, 7.73], [5.086, 6.944, 11.121], [0.716, 2.868, 12.324], [6.756, 1.28, 12.492], [6.378, 7.35, 10.21], [1.737, 2.535, 6.331], [1.404, 1.349, 7.407], [3.181, 6.99, 6.91], [0.664, 6.391, 10.138], [0.522, 5.616, 8.739], [4.098, 9.515, 7.531], [9.593, 8.177, 11.578], [2.585, 8.692, 13.185], [2.936, 9.624, 8.683], [5.341, 8.984, 8.42], [10.031, 4.957, 6.361], [9.462, 1.059, 12.062], [1.696, 6.51, 6.509], [0.473, 1.504, 11.557], [3.918, 8.045, 10.822], [5.551, 5.086, 14.834], [3.284, 7.019, 8.545], [5.412, 4.876, 8.416], [2.387, 10.329, 13.261], [0.487, 1.66, 9.929], [4.561, 5.459, 10.815], [1.871, 3.975, 7.099], [3.485, 3.436, 12.102], [6.883, 3.196, 6.135], [5.244, 3.537, 15.468], [2.952, 5.879, 17.572], [3.531, 8.483, 6.408], [3.741, 3.058, 15.305], [0.426, 2.668, 5.375], [6.463, 6.075, 13.76], [5.512, 3.273, 8.53], [0.095, 1.511, 8.363], [1.594, 6.604, 13.652], [6.367, 2.454, 14.986], [1.516, 5.53, 11.147], [1.104, 4.443, 14.801], [6.562, 4.777, 6.006], [3.894, 0.38, 13.506], [0.52, 3.878, 17.635], [8.618, 10.132, 9.409], [9.449, 0.382, 8.265], [4.343, 6.039, 6.33], [8.344, 2.953, 5.528], [8.018, 1.613, 11.561], [5.327, 2.972, 10.104], [5.566, 6.884, 12.698], [0.892, 5.282, 7.201], [4.426, 1.811, 6.288], [4.299, 2.592, 7.711], [5.72, 2.302, 5.44], [7.369, 1.635, 23.003], [0.409, 2.765, 19.318], [2.116, 0.492, 23.423], [0.496, 8.11, 19.136], [3.868, 1.642, 23.003], [6.982, 7.821, 17.556], [7.296, 7.271, 19.456], [2.113, 5.745, 23.431], [0.365, 2.895, 21.424], [9.116, 8.185, 23.372], [5.522, 6.776, 19.939], [3.866, 9.308, 17.75], [5.553, 0.002, 17.963], [5.62, 0.491, 23.426], [6.776, 1.475, 18.555], [5.71, 3.936, 16.994], [6.181, 0.225, 16.124], [7.777, 1.623, 16.446], [8.701, 10.32, 17.442], [0.363, 5.42, 21.616], [3.863, 6.895, 23.0], [2.32, 0.139, 18.134], [9.116, 9.553, 21.894], [5.758, 0.615, 13.994], [8.632, 7.611, 16.187], [5.441, 3.843, 19.806], [7.28, 3.308, 19.207], [9.234, 9.384, 19.631], [9.113, 5.743, 23.433], [0.365, 1.638, 23.004], [5.617, 9.556, 21.898], [5.664, 9.33, 19.684], [5.615, 5.747, 23.43], [2.058, 1.558, 19.536], [8.216, 5.639, 16.29], [2.034, 4.059, 19.898], [7.368, 0.17, 21.605], [5.615, 2.934, 23.378], [9.116, 2.93, 23.386], [2.115, 9.559, 21.894], [2.112, 8.186, 23.366], [0.365, 8.146, 21.414], [7.366, 6.892, 23.003], [0.365, 0.173, 21.608], [9.115, 4.302, 21.911], [7.375, 2.893, 21.424], [5.612, 8.188, 23.372], [6.811, 9.509, 13.825], [3.866, 8.147, 21.414], [9.469, 6.984, 18.44], [3.656, 3.031, 19.286], [2.185, 6.779, 18.749], [4.087, 1.371, 18.114], [6.249, 5.882, 16.772], [10.428, 6.794, 15.794], [7.37, 8.142, 21.416], [3.865, 5.42, 21.617], [9.252, 1.439, 15.292], [3.869, 0.173, 21.61], [5.616, 4.308, 21.908], [2.117, 2.933, 23.378], [2.396, 6.246, 16.129], [9.213, 4.019, 19.779], [8.327, 3.217, 17.459], [0.364, 6.894, 23.0], [7.303, 5.393, 18.632], [4.044, 7.948, 19.309], [9.114, 0.487, 23.424], [0.748, 9.299, 17.598], [7.368, 5.419, 21.617], [2.113, 4.306, 21.907], [3.867, 2.895, 21.421], [8.321, 8.245, 12.585], [1.516, 7.885, 13.089], [1.445, 0.062, 14.546], [1.831, 4.349, 12.614], [6.888, 7.099, 14.989], [8.938, 9.031, 14.803], [7.326, 4.12, 12.354], [9.356, 4.97, 17.75], [1.905, 3.176, 16.161], [8.123, 3.277, 11.643], [4.433, 6.56, 17.648], [0.353, 8.32, 12.579], [9.18, -0.012, 18.724], [7.725, 5.22, 13.13], [1.337, 1.354, 16.885], [9.657, 1.188, 19.145], [3.118, 4.265, 17.675], [-0.011, 0.041, 15.764], [5.967, 3.978, 12.409], [8.025, 8.964, 13.709]]}, "run_times": ["melt and quench of 2 cells with the learned potential PET-MAD, 64 runs (164 atoms): 2,344 to 6,112 s each on 4 vCPUs (AMD EPYC, Intel Xeon).", "r²SCAN relaxation, 128 runs (164 atoms): 100 to 1,274 s each on 16 vCPUs (AMD EPYC, Intel Xeon).", "HSE06 single point, 4 runs (164 atoms): 484 to 896 s each on 16 vCPUs (AMD EPYC, Intel Xeon)."]}